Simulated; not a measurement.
{"formula": "K3Ba2PuO6", "space_group": "C2/m", "property": "electric field gradients and quadrupole couplings", "method": {"name": "r²SCAN+U (U = 1 eV on Pu)", "program": "dft", "known_error": "In our tests on 74 crystals, none a known magnet or with a U, 83 quadrupole couplings lay typically 10% from the measured ones, but small ones can be far off, and in four salts with nearly degenerate d orbitals Fe's Mössbauer splittings were mostly 1.6 to 3 times too large."}, "notes": ["The gradients are for atoms at rest. Vzz is the tensor's principal value of largest size. A coupling is the size of eQVzz/h, for the isotope's tabulated quadrupole moment Q (Stone, IAEA, INDC(NDS)-0833, 2021). A site's number counts its element's sites in the structure's order.", "Spin–orbit coupling is left out, which can move the gradients at and beside Pu. In our tests it moved some heavy elements' by next to nothing, and Bi's in Bi₂Se₃ by over half.", "The gradients are those of the magnetic state, whose order, uneven filling of the orbitals or slight distortion can give a site a gradient or an asymmetry that the structure's symmetry forbids. Where it makes a site's atoms differ, the largest is given. An NQR line leaves out the hyperfine field of that order, which would split it.", "The remaining notes are on the crystal's structure and ground state.", "r²SCAN+U can choose the wrong magnetic order, or give one to a crystal that really has none."], "caution": "The crystal's structure or ground state is in some doubt; see the notes after the results.", "structure": {"cell": {"a": 6.556, "b": 11.393, "c": 6.549, "beta": 109.71}, "sites": [["K", "2a", 0, 0, 0], ["K", "4g", 0, 0.3419, 0], ["Ba", "4h", 0, 0.1673, 0.5], ["Pu", "2d", 0, 0.5, 0.5], ["O", "4i", 0.2878, 0, 0.6929], ["O", "8j", 0.2035, 0.3623, 0.6983]], "relaxed_in": "r²SCAN+U (U = 1 eV on Pu)", "starting_structure": "a calculated one from the Alexandria database"}, "values": {"sites": {"K1": {"Vzz_1e21_V_per_m2": -5.1, "asymmetry": 0.7, "Vzz_axis": "at 35° to its shortest bond (to O)", "isotope": "39K", "quadrupole_coupling_size_MHz": 7.43, "highest_NQR_line_MHz": 4.0}, "K2": {"Vzz_1e21_V_per_m2": -3.4, "asymmetry": 0.22, "Vzz_axis": "at 61° to its shortest bond (to O)", "isotope": "39K", "quadrupole_coupling_size_MHz": 4.96, "highest_NQR_line_MHz": 2.5}, "Ba": {"Vzz_1e21_V_per_m2": 18.2, "asymmetry": 0.12, "isotope": "137Ba", "quadrupole_coupling_size_MHz": 104, "highest_NQR_line_MHz": 52.0}, "Pu": {"Vzz_1e21_V_per_m2": null}, "O1": {"Vzz_1e21_V_per_m2": 3.37, "asymmetry": 0.12, "isotope": "17O", "quadrupole_coupling_size_MHz": 2.08, "highest_NQR_line_MHz": 0.623}, "O2": {"Vzz_1e21_V_per_m2": 3.46, "asymmetry": 0.06, "isotope": "17O", "quadrupole_coupling_size_MHz": 2.14, "highest_NQR_line_MHz": 0.643}}}, "ground_state": {"method": "r²SCAN+U", "program": "dft", "energy_above_hull_meV_per_atom": 0, "magnetic_order": "ferromagnetic", "kind_of_order_is_decided_in_this_method": false}, "notes_on_the_results": {"notes": ["In 10²¹ V/m², Vzz comes out as +15.8 (asymmetry 0.16) at Pu. That isn't given as a value, since the f shell may be partly filled, and this calculation can't be relied on for which of its orbitals are filled.", "The remaining notes are on the crystal's structure and ground state.", "The ground state's moments on plutonium are the spins alone, without the orbital moments that spin–orbit coupling brings. The real moments on plutonium, and their order, may be quite different, or they may vanish.", "The magnetic order is undecided, since the lowest states are too close to rank with confidence.", "The electrons with a U may settle in several states, and this is the lowest that a search found in this cell."]}, "run_times": {"this_property": ["r²SCAN+U single point with electric field gradients (12 atoms, 192 k-points, spin-polarised): 29 s on 16 vCPUs (Intel Xeon)."]}}